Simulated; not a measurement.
{"material": "amorphous As₁₀Ge₉In₈Te₇₃", "nominal_atomic_percent": {"As": 10.0, "Ge": 9.0, "In": 8.0, "Te": 73.0}, "how_its_cells_were_made": "A learned potential (a NEP) cooled 6 melts of about 100 atoms (starting temperature 1200 K) at 0.7 K/ps, under 0.3 GPa, and another, PET-MAD, annealed them. VASP, in r²SCAN+rVV10 without spin, then relaxed each glass's atoms and volume at 0 K. The melts were cooled under a load, which was chosen to bring six trial glasses near their measured densities. So fast a quench leaves more disorder than a real glass has, and the composition may really crystallise or unmix.", "cell": "Number 6 of 6. One cell's values scatter about the glass's.", "atoms_in_the_cell": {"As": 10, "Ge": 9, "In": 8, "Te": 73}, "structure": {"method": "A learned potential's quench, last relaxed in r²SCAN+rVV10 by our DFT code.", "cubic_cell_side_angstrom": 15.062, "positions_angstrom": {"As": [[8.41, 5.48, 14.98], [0.06, 4.04, 2.74], [14.27, 7.81, 8.88], [14.01, 11.68, 7.76], [8.53, 13.18, 5.06], [0.98, 3.82, 8.59], [0.5, 4.51, 12.5], [3.06, 11.08, 14.96], [11.83, 4.48, 6.99], [12.17, 12.53, 13.14]], "Ge": [[3.71, 8.85, 9.35], [8.31, 0.53, 4.44], [0.61, 8.15, 0.51], [2.37, 3.01, 11.94], [1.16, 6.25, 8.68], [10.09, 5.91, 8.0], [1.58, 1.45, 14.68], [4.99, 0.63, 2.88], [6.96, 8.37, 11.25]], "In": [[14.31, 10.93, 2.26], [7.62, 9.02, 7.8], [4.42, 14.95, 11.8], [3.07, 11.93, 3.92], [0.51, 0.17, 3.33], [6.66, 0.44, 0.73], [11.62, 9.0, 14.75], [13.54, 6.21, 2.64]], "Te": [[10.05, 1.37, 6.17], [0.27, 8.42, 3.17], [5.21, 8.07, 14.89], [13.45, 6.85, 14.82], [0.4, 9.53, 7.26], [11.91, 10.06, 12.12], [4.02, 4.46, 6.13], [13.24, 0.99, 7.75], [10.84, 3.79, 12.02], [3.4, 3.51, 9.62], [8.02, 12.35, 2.6], [5.76, 6.25, 12.83], [7.37, 9.74, 14.36], [7.27, 2.69, 14.04], [11.43, 14.34, 11.35], [6.46, 5.83, 5.73], [7.3, 9.91, 3.79], [2.73, 6.9, 6.68], [5.97, 13.49, 13.82], [9.84, 12.69, 14.38], [10.07, 2.03, 14.03], [11.2, 13.46, 5.15], [11.75, 10.34, 8.02], [5.99, 6.77, 3.18], [9.08, 8.03, 0.83], [5.9, 7.19, 9.07], [4.69, 13.98, 4.79], [3.82, 3.06, 14.09], [7.97, 14.06, 8.3], [13.04, 1.51, 3.08], [3.61, 9.85, 2.11], [0.74, 15.0, 7.94], [8.2, 4.24, 8.69], [2.42, 6.95, 10.95], [13.41, 6.34, 6.09], [4.85, 10.04, 11.61], [0.09, 8.56, 11.34], [2.4, 6.13, 0.09], [6.62, 4.57, 1.63], [0.38, 10.74, 14.66], [10.64, 4.42, 1.01], [3.71, 13.64, 9.32], [2.75, 1.92, 2.42], [3.16, 13.5, 0.82], [11.52, 10.66, 5.25], [6.32, 2.19, 4.57], [3.56, 10.46, 6.39], [9.22, 0.35, 1.99], [1.73, 1.3, 5.69], [14.21, 3.59, 10.44], [8.85, 6.57, 11.84], [2.1, 11.64, 10.57], [15.04, 3.89, 5.38], [14.59, 12.57, 10.21], [5.99, 0.88, 8.29], [0.27, 14.22, 0.48], [1.61, 0.49, 12.1], [11.1, 6.99, 10.2], [9.36, 7.62, 6.17], [10.82, 6.44, 3.1], [6.29, 11.98, 9.65], [10.46, 3.85, 4.83], [0.29, 12.53, 4.34], [6.3, 10.98, 6.19], [2.36, 5.53, 2.72], [6.31, 1.78, 10.92], [8.44, 13.89, 12.26], [11.6, 10.97, 1.71], [8.65, 10.38, 10.03], [14.44, 2.98, 14.31], [11.77, 13.82, 8.47], [12.63, 0.16, 0.72], [10.13, 2.52, 9.62]]}}, "density": {"method": "The volume that VASP's r²SCAN+rVV10 gave after the learned potential's quench.", "known_error": "It was about 4% under the measured density in 32 chalcogenide glasses and films.", "g_per_cm3": 5.65}, "thermal_conductivity": {"method": "Calculated by the harmonic theory of Allen and Feldman, in r²SCAN+rVV10 without spin, by our plane-wave PAW DFT code. That relaxed the cell's atoms again at its volume, to 0.003 eV/Å, and found its force constants by perturbation theory, at 300 eV and Γ. They were interpolated to 4×4×4 wavevectors. The long-ranged forces of the Born charges are left out in this cell, where the filled and empty levels at that k-point, which may be a defect's, lie within 0.5 eV, and the levels there are smeared by 0.05 eV. A mode's diffusivity sums its couplings to the others by the heat flux, and we gave that sum's delta function a Gaussian's standard deviation of 0.28 meV, which is four spacings of the lower half of the modes. The modes have Bose–Einstein statistics, and the structure is frozen at every temperature. Anharmonicity, the long free paths of sound waves, any electrons' heat and a film's interfaces are left out.", "known_error": "It usually reads low, and it failed its check on changes. For about 35 chalcogenide glasses and films at room temperature, it gave a median of about 0.75 of the measured value, and 0.6 to 1.15 for eight in ten. Most bulk selenides read about 0.7, as did Ge₂Sb₂Te₅, the best-measured film, while one laboratory's films and two Te-rich glasses mostly read high. It followed the changes among bulk Ge–Ga–Se glasses, but among like tellurides it did worse than assuming none. Other temperatures are unchecked, and many such glasses soften or crystallise below 600 K.", "at_300_k_w_per_m_k": 0.132, "along_x_y_and_z_at_300_k_w_per_m_k": [0.132, 0.134, 0.129], "by_temperature_w_per_m_k": {"100 K": 0.125, "150 K": 0.129, "200 K": 0.13, "250 K": 0.131, "300 K": 0.132, "400 K": 0.132, "500 K": 0.132, "600 K": 0.132}}, "run_times": ["r²SCAN+rVV10 relaxation, perturbation theory and Allen–Feldman sums in our DFT code (100 atoms): 3,559 s on 16 vCPUs (AMD EPYC)."]}